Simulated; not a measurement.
{"formula": "Cs2LiTiCl6", "space_group": "Immm", "property": "effective masses", "method": {"name": "r²SCAN+U+rVV10 without spin–orbit coupling or phonons, as the bare bands' conductivity masses, averaged over each edge's carriers at 300 K", "program": "The DFT code and BoltzTraP2 26.3.1"}, "notes": ["A carrier's mass is the harmonic mean over directions.", "The distance to the next band is the least at one k-point, among the states within 0.1 eV of the edge.", "A density-of-states mass is that of one band with both spins which would hold as many carriers.", "The moments are held in their order, which a real crystal may have lost at 300 K. Another order, even of nearly the same energy, can halve or double a heavy mass.", "These masses can depend strongly on the U, and with the same U two codes differed by a quarter in one of our tests. Real carriers in such a crystal may hop as small polarons, which are left out.", "Coordinates of k are in the reciprocal axes of the conventional cell.", "The remaining notes are on the crystal's structure and ground state.", "In our tests on five chlorides and bromides, the gap in r²SCAN with a U was up to 1.5 eV too narrow.", "r²SCAN+U+rVV10 can choose the wrong magnetic order, or give one to a crystal that really has none.", "A U can give moments to a compound with one d electron that really has none, as it does the metal SrVO₃, and VO₂, whose ions really pair.", "With a U, an order of the d orbitals can distort a crystal far more than it really does."], "caution": "Some of these results are doubtful; see the notes after them.", "values": {"electron_mass_mₑ": 3.9, "electron_masses_by_direction_mₑ": {"along a": 2.0, "along b": 4.7, "along c": 16}, "electron_density_of_states_mass_mₑ": 2.7, "effective_density_of_conduction_states_at_300_K_per_cm3": 1.1e+20, "conduction_bottom_at": "zone-boundary point k = (0, 0, 1)", "distance_to_the_next_conduction_band_of_its_spin_eV": 0.03, "distance_to_the_conduction_bottom_of_the_other_spin_eV": 0.66, "hole_mass_mₑ": 4.3, "hole_masses_by_direction_mₑ": {"along c": 3.5, "along a": 3.8, "along b": 6.8}, "hole_density_of_states_mass_mₑ": 2.4, "effective_density_of_valence_states_at_300_K_per_cm3": 9.5e+19, "valence_top_at": "zone-boundary point k = (0, 0, 1)", "distance_to_the_next_valence_band_of_its_spin_eV": 1.57, "distance_to_the_valence_top_of_the_other_spin_eV": 1.56}, "structure": {"cell": {"a": 7.117, "b": 7.165, "c": 10.124}, "sites": [["Cs", "4i", 0, 0, 0.251], ["Li", "2b", 0, 0.5, 0.5], ["Ti", "2d", 0.5, 0, 0.5], ["Cl", "4j", 0.5, 0, 0.2562], ["Cl", "8n", 0.2402, 0.2577, 0]], "relaxed_in": "r²SCAN+U+rVV10 (U = 1.4 eV on Ti)", "starting_structure": "a calculated one from the Alexandria database"}, "ground_state": {"method": "r²SCAN+U+rVV10", "program": "dft", "energy_above_hull_meV_per_atom": 0, "magnetic_order": "ferromagnetic", "kind_of_order_is_decided_in_this_method": false}, "notes_on_the_results": {"notes": ["The remaining notes are on the crystal's structure and ground state.", "The crystal's structure is within 0.1 Å of space group Fm-3m.", "The crystal's relaxation began in space group Fm-3m with 10 atoms in the primitive cell, and didn't keep that symmetry.", "The magnetic order is undecided, since the lowest states are too close to rank with confidence. The spins lie 7.1 Å or more apart and hardly couple, so they would be paramagnetic at all but the lowest temperatures.", "The gap depends on the order: in r²SCAN+U+rVV10 and on the same k-points, another state, with opposed spins and no net moment, has a gap that is 0.20 eV wider."], "on_the_method": {"known_error": "We have no test on magnets or on bands as narrow as its electrons' and holes', whose masses depend strongly on the functional and the U, and whose real carriers often hop as small polarons."}}, "run_times": {"this_property": ["r²SCAN+U+rVV10 single point with band energies, 5 runs (10 atoms, 144 k-points, spin-polarised): from 11 s (bands at 38 k-points) to 58 s (bands at 320 k-points) on 16 vCPUs (Intel Xeon), summing to 2.6 min.", "BoltzTraP2, band interpolation and Boltzmann transport (10 atoms, 3 bands, 244 irreducible k-points): 4 s on 4 vCPUs (Intel Xeon).", "Together these used 43 vCPU-minutes."]}}